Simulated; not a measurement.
{"title": "Te in place of As, by its depth in GaAs(001)-c(4×4)β", "sort": "surface segregation", "process": "epitaxy on GaAs from the vapour, or its doping, pretreatment or contamination", "equation": "Te (deep) + As (shallow) → Te (shallow) + As (deep)", "surface": "GaAs(001)-c(4×4)β: blocks of three As dimers on a whole layer of As. It is clean.", "series": [{"series": "surface segregation, as the dopant changes (its sublattice: anion sites; crystal: GaAs; face: (001)-c(4×4)β; cover: none)", "what_changes": "the dopant", "here": "Te"}, {"series": "surface segregation, as the face changes (dopant: Te; its sublattice: anion sites; crystal: GaAs; cover: none)", "what_changes": "the face", "here": "(001)-c(4×4)β"}], "method": {"slab": "The slab has 14 atomic layers, and was built at the bulk's r²SCAN+rVV10 lattice constants. Its lowest two layers are held, as is the underside's ending of H on three dangling bonds in four. The top's reconstruction and cover were chosen, and weren't tested against others. The dopant was relaxed from the lattice's sites, and from those with four neighbours in the lattice also with one bond stretched. No other form, such as an interstitial, was searched for. For this record DFT relaxed all but the 28 held atoms of the slab's 122 (Ga₄₈As₆₁H₁₂Te), in a periodic cell of 11.30 by 11.30 Å at 90° (1.28 nm²) that is 32.5 Å high.", "dft": "Plane-wave PAW DFT in our DFT code, with a cutoff of 510 eV (around which the plane waves fade out), a 2×2 mesh of k-points shifted from Γ by 0.5 and 0.5 of a step, Gaussian smearing of 0.02 eV and a dipole correction. Structures were converged on r²SCAN+rVV10's own forces, to 0.03 eV/Å unless a doubt says otherwise, by our optimiser, in which a learned potential only chooses the next point. Each energy is then a single point with a search for lower electronic states, magnetic ones included. The values in HSE06-D3(BJ), rev-vdW-DF2 and RPBE are such single points on r²SCAN+rVV10's structures, and not those methods' own minima or saddles. RPBE has no dispersion term, so can put a state that dispersion binds, as it does a large adsorbed molecule, far too high.", "search": "Each slab was relaxed by DFT from the built lattice, with no search for rebuilt forms, so a lower form may exist.", "warnings": "The optimiser's points go through the program's interface for dynamics, which can warn of a trajectory's energy whenever the search jumps to an unrelated structure. A real change of electronic state at a given structure shows against its single point, and is then listed as a doubt."}, "known_errors": ["This sort of step missed our check against measurements. Against 6 measured segregation enthalpies on Si(001) and Ge(001), r²SCAN+rVV10 was off by 0.29 eV on average (53% of their mean size), and too low in 4. On the same structures the error was 0.30 eV (53%) in HSE06-D3(BJ), 0.26 eV (47%) in rev-vdW-DF2, 0.28 eV (51%) in RPBE. Of 9 differences over 0.3 eV between those cases, r²SCAN+rVV10 had the right sign in 8, and was off by 0.39 eV (72%) on average. The references are all one laboratory's, from growth that may not have reached equilibrium, and no compound was checked.", "On our structures, mostly of non-metals, VASP's single points repeated 133 of r²SCAN+rVV10's barriers to 0.008 eV on average (1% of their mean size), and 159 reaction energies to 0.012 eV (1%). A finer k-mesh moved such values by under 0.01 eV on average (under 1%), and by 0.17 eV at most.", "Segregation energies can depend more on the k-mesh than that average, where the dopant gives a carrier. A dopant can also give its carrier to the surface's own states, and its energy then needn't have levelled off by the deep reference's layer.", "Energies are electronic ones, extrapolated to no smearing, with no zero-point, thermal or entropy terms and no spin–orbit coupling. They hold for this slab and coverage, and the slab's size wasn't varied for this case."], "doubts": ["Some of these results are doubtful; see the notes after them."], "values": [{"quantity": "segregation energy to the top atomic layer", "definition": "The neutral slab's energy with the Te atom there, less that with it in the eighth atomic layer, so it's negative where the shallower site is favoured. There is one Te atom to 128 Å² of the face, so neither state is the dilute bulk's. Where a layer has several such sites, the lowest counts. A state whose carrier was spread out was also relaxed from the structure and moments of one in which it's trapped.", "eV": {"r²SCAN+rVV10": -0.66, "HSE06-D3(BJ)": -0.65, "rev-vdW-DF2": -0.54, "RPBE": -0.51}, "agreement": "The slab's 3 methods with dispersion agree on the sign, and span 0.12 eV, or 18% of r²SCAN+rVV10's value. RPBE, without dispersion, has the same sign as r²SCAN+rVV10."}, {"quantity": "segregation energy to the second atomic layer (a fourfold site next to two anions)", "definition": "As for the value before, at this site.", "eV": {"r²SCAN+rVV10": -0.49, "HSE06-D3(BJ)": -0.52, "rev-vdW-DF2": -0.27, "RPBE": -0.31}, "agreement": "The slab's 3 methods with dispersion agree on the sign, and span 0.25 eV, or 51% of r²SCAN+rVV10's value. RPBE, without dispersion, has the same sign as r²SCAN+rVV10."}, {"quantity": "segregation energy to the second atomic layer (a threefold site next to one anion)", "definition": "As for the value before, at this site.", "eV": {"r²SCAN+rVV10": -1.08, "HSE06-D3(BJ)": -1.11, "rev-vdW-DF2": -0.9, "RPBE": -0.89}, "agreement": "The slab's 3 methods with dispersion agree on the sign, and span 0.21 eV, or 19% of r²SCAN+rVV10's value. RPBE, without dispersion, has the same sign as r²SCAN+rVV10."}, {"quantity": "segregation energy to the fourth atomic layer", "definition": "As for the value before, at this site.", "eV": {"r²SCAN+rVV10": -0.42, "HSE06-D3(BJ)": -0.44, "rev-vdW-DF2": -0.36, "RPBE": -0.37}, "agreement": "The slab's 3 methods with dispersion agree on the sign, and span 0.08 eV, or 19% of r²SCAN+rVV10's value. RPBE, without dispersion, has the same sign as r²SCAN+rVV10."}, {"quantity": "segregation energy to the sixth atomic layer", "definition": "As for the value before, at this site.", "eV": {"r²SCAN+rVV10": -0.14, "HSE06-D3(BJ)": -0.15, "rev-vdW-DF2": -0.12, "RPBE": -0.12}, "agreement": "The slab's 3 methods with dispersion agree on the sign, and span 0.03 eV, or 21% of r²SCAN+rVV10's value. RPBE, without dispersion, has the same sign as r²SCAN+rVV10."}], "notes": ["In HSE06-D3(BJ) the total moment of 5 of the states doesn't fit the number of electrons, since levels are partly filled over the k-points. A state with a gap may lie lower in that method."], "states": {"about": "All of these are r²SCAN+rVV10's, unless a key names another method. An atom's number is its place in the cell, and a bonded neighbour is any atom within about 1.3 times the sum of the covalent radii, which at a saddle can be a mere contact. Bader's charges are left out where their basins were doubtful, and on a slab with covalent bonds between like atoms, where their signs can mislead. Löwdin's are on another scale, and are too positive by the electrons that their orbitals miss, as their mean shows. Atoms' moments are Hirshfeld's. A slab's gap and edges are those of the whole thin slab at its k-points, surface states and underside included, so they aren't the material's own. Those points omit Γ, so they can overstate even the slab's gap, and serve only to compare states. The dipole is the whole cell's, and is positive where its positive end is on top.", "each": [{"state": "Te in the top atomic layer", "formula": "Ga₄₈As₆₁H₁₂Te", "forms_relaxed_by_dft": 3, "bonded_neighbours_Å": {"Te2": "As8 2.70, As10 2.70, As3 2.75"}, "loewdin_charges_e": {"Te2": 0.3, "mean of all atoms": 0.03}, "gap_eV": {"r²SCAN+rVV10": 0.0, "HSE06-D3(BJ)": 0.0}, "dipole_e_Å": -0.34, "positions_Å": "Te2 8.93 3.16 25.22; As3 10.77 5.21 25.26; As8 10.28 1.11 24.12; As10 6.93 4.40 23.87"}, {"state": "Te in the second atomic layer (a fourfold site next to two anions)", "formula": "Ga₄₈As₆₁H₁₂Te", "forms_relaxed_by_dft": 2, "bonded_neighbours_Å": {"Te10": "Ga20 2.64, Ga18 2.76, As2 2.66, As4 3.12"}, "loewdin_charges_e": {"Te10": 0.28, "mean of all atoms": 0.03}, "moments_muB": {"cell": 1.0, "As4": 0.46, "Te10": 0.14}, "gap_eV": {"r²SCAN+rVV10": 0.54, "HSE06-D3(BJ)": 0.85}, "band_edges_from_the_vacuum_eV": {"r²SCAN+rVV10": {"highest_filled": -5.08, "lowest_empty": -4.55}, "HSE06-D3(BJ)": {"highest_filled": -5.22, "lowest_empty": -4.37}}, "dipole_e_Å": -0.41, "positions_Å": "As2 9.05 3.20 25.35; As4 5.96 6.72 25.60; Te10 6.98 4.22 24.03; Ga18 5.46 2.46 22.54; Ga20 8.41 5.61 22.30"}, {"state": "Te in the second atomic layer (a threefold site next to one anion)", "formula": "Ga₄₈As₆₁H₁₂Te", "forms_relaxed_by_dft": 2, "bonded_neighbours_Å": {"Te7": "Ga18 2.64, Ga15 2.67, As1 2.94"}, "loewdin_charges_e": {"Te7": 0.16, "mean of all atoms": 0.03}, "gap_eV": {"r²SCAN+rVV10": 0.0, "HSE06-D3(BJ)": 0.0}, "dipole_e_Å": -0.44, "positions_Å": "As1 5.21 -0.90 25.38; Te7 3.95 1.49 24.23; Ga15 2.64 -0.12 22.55; Ga18 5.56 2.76 22.57"}, {"state": "Te in the fourth atomic layer", "formula": "Ga₄₈As₆₁H₁₂Te", "forms_relaxed_by_dft": 11, "bonded_neighbours_Å": {"Te25": "Ga33 2.69, Ga36 2.70, Ga19 2.75, Ga18 2.75"}, "loewdin_charges_e": {"Te25": 0.26, "mean of all atoms": 0.03}, "gap_eV": {"r²SCAN+rVV10": 0.0, "HSE06-D3(BJ)": 0.0}, "dipole_e_Å": -0.6, "positions_Å": "Ga18 5.66 2.48 22.87; Ga19 2.48 5.66 22.87; Te25 4.17 4.17 21.30; Ga33 2.68 2.68 19.63; Ga36 5.65 5.65 19.57"}, {"state": "Te in the sixth atomic layer", "formula": "Ga₄₈As₆₁H₁₂Te", "forms_relaxed_by_dft": 5, "bonded_neighbours_Å": {"Te39": "Ga50 2.65, Ga47 2.67, Ga32 2.68, Ga33 2.70"}, "loewdin_charges_e": {"Te39": 0.31, "mean of all atoms": 0.03}, "gap_eV": {"r²SCAN+rVV10": 0.0, "HSE06-D3(BJ)": 0.0}, "dipole_e_Å": -0.8, "positions_Å": "Ga32 5.73 -0.15 19.89; Ga33 2.66 2.93 19.92; Te39 4.20 1.39 18.32; Ga47 2.64 -0.18 16.82; Ga50 5.72 2.89 16.75"}, {"state": "Te in the eighth atomic layer", "formula": "Ga₄₈As₆₁H₁₂Te", "forms_relaxed_by_dft": 11, "bonded_neighbours_Å": {"Te58": "Ga66 2.67, Ga67 2.67, Ga52 2.70, Ga49 2.70"}, "loewdin_charges_e": {"Te58": 0.3, "mean of all atoms": 0.03}, "gap_eV": {"r²SCAN+rVV10": 0.0, "HSE06-D3(BJ)": 0.0}, "dipole_e_Å": -1.0, "positions_Å": "Ga49 11.38 2.64 17.10; Ga52 8.28 5.73 17.11; Te58 9.83 4.19 15.53; Ga66 8.31 2.65 13.96; Ga67 11.35 5.72 13.96"}]}, "notes_on_the_results": {"doubts": ["In the deep reference the dopant's carrier is spread out, while with the dopant in some shallower sites it's trapped on one other atom. Those values include that trapping, which a hybrid tends to favour."]}, "run_times": ["r²SCAN+rVV10 relaxation in our DFT code, with the learned potential PET-MAD choosing the steps, 34 runs (122 atoms): 438 to 2,401 s each on 32 vCPUs (AMD EPYC, Intel Xeon).", "r²SCAN+rVV10 single point in our DFT code, with a search for lower electronic states, 34 runs (122 atoms): 206 to 871 s each on 32 vCPUs (AMD EPYC, AMD EPYC 9755, Intel Xeon).", "rev-vdW-DF2 single point in our DFT code, with a search for lower electronic states, 6 runs (122 atoms): 229 to 576 s each on 32 vCPUs (AMD EPYC, AMD EPYC 9755, Intel Xeon).", "RPBE single point in our DFT code, with a search for lower electronic states, 6 runs (122 atoms): 162 to 407 s each on 32 vCPUs (AMD EPYC, AMD EPYC 9755, Intel Xeon).", "HSE06-D3(BJ) single point in our DFT code, with a search for lower electronic states, 6 runs (122 atoms): 40 to 46 s each on one H100."]}